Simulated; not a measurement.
{"formula": "GaP", "space_group": "F-43m", "property": "relaxed structure and ground state", "method": {"name": "BEEF-vdW", "program": "VASP 6.6.1", "in_general": "The crystal is relaxed with density functional theory in VASP, a plane-wave PAW code, using BEEF-vdW, a nonlocal van der Waals functional that was trained on molecules, solids and surfaces, with spin. DFT starts from a learned potential's guess (PET-MAD or PET-OMat) where that lies near the starting structure, and from the starting structure too where the guess goes far. A few collinear magnetic orders are tried wherever a moment survives, and the relaxation keeps the starting symmetry unless such an order lowers it. All this is at 0 K, for perfectly ordered crystals, without zero-point energy, spin–orbit coupling or a Hubbard U. VASP gives the energies, forces and stresses, and our own optimiser moves the atoms and the cell, with the stress corrected for the finite cutoff."}, "values": {"volume_Å3_per_atom": 21.1, "density_g_per_cm3": 3.96, "formation_energy_eV_per_atom": -0.436, "band_gap_eV": 1.54, "least_direct_gap_eV": 1.54, "magnetic_order": "none"}, "structure": {"cell": {"a": 5.526}, "sites": [["Ga", "4a", 0, 0, 0], ["P", "4c", 0.25, 0.25, 0.25]], "relaxed_in": "BEEF-vdW", "starting_structure": "a measured one from the Crystallography Open Database", "before_relaxation": {"space_group": "F-43m", "cell": {"a": 5.45}, "sites": [["Ga", "4a", 0, 0, 0], ["P", "4c", 0.25, 0.25, 0.25]]}}, "measured": ["Measured at an unlisted temperature: a = 5.450 Å (Wyckoff, Crystal Structures, volume 1, 1963; COD 9008846). The relaxed volume is 4.2% larger."], "notes_on_the_results": {"notes": ["Relaxed GaP: space group F-43m, 2 atoms in the primitive cell, 21.10 Å³ per atom, 3.96 g/cm³", "Neighbours: Ga has 4 P at 2.39 Å [GaP₄ tetrahedron]. P has 4 Ga at 2.39 Å. The shortest Ga–Ga distance is 3.91 Å.", "Formation energy: −0.436 eV per atom, from α-Ga (space group Cmce) and black P (space group Cmce; measured enthalpies usually start from red P or else from white P, which lies higher).", "Magnetism: no moments survive from a start with parallel spins.", "Band gap (BEEF-vdW): 1.54 eV, direct, at Γ."]}, "run_times": {"this_calculation": ["VASP, BEEF-vdW single point, 2 runs (2 atoms): 10 s (5×5×5 k-mesh, spin-polarised, light settings) and 15 s (8×8×8 k-mesh) on 16 vCPUs (AMD EPYC).", "The learned potential PET-OMat, finite-difference Hessian to precondition DFT's relaxation (2 atoms): 9 s on 4 vCPUs (AMD EPYC).", "VASP, BEEF-vdW relaxation (2 atoms, 5×5×5 k-mesh, 3 steps): 20 s on 16 vCPUs (AMD EPYC).", "VASP, BEEF-vdW single point with band energies (2 atoms, 6×6×6 k-mesh, bands at 76 k-points): 17 s on 16 vCPUs (AMD EPYC).", "Together these used 17 vCPU-minutes."]}}